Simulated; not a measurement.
{"formula": "LiSc2Ir", "space_group": "Fm-3m", "property": "optical response and colour of a metal", "method": {"name": "r²SCAN", "program": "dft", "known_error": "In our tests on 21 metals, its reflectance near 633 nm missed the measured one by 4 percentage points in the median, but by 19 to 28 in copper, TiN and AuAl₂, and in an earlier test by 38 in VN."}, "notes": ["The spectrum is that of independent particles, without local fields or spin–orbit coupling. The free electrons' damping isn't calculated, but taken as 0.1 eV. The transitions between bands are smeared by 0.1 eV, and their lifetimes, which would smooth peaks and dips, are left out.", "A reflectance is a flat surface's at normal incidence, and the colour is that of its mirror reflection in daylight. They and ε are means over polarisations. The film is free-standing and has that mean ε, and the sunlight is AM1.5G. The sphere is far smaller than the wavelength, and a value for a range is a mean over photon energy. The dip is the lowest clear local minimum from 390 to 750 nm, and its place is only rough.", "The lowest plasmon is taken as the first energy at which ε₁ rises through zero with an ε₂ under 2, or under 5 if that zero is sharp. The strongest peak of energy loss can lie far higher. Over 8 eV ε₁ often grazes zero, so the plasmon can be many eV wide, and another zero could have counted. Its energy hasn't been tested against measurement."], "structure": {"cell": {"a": 6.519}, "sites": [["Li", "4a", 0, 0, 0], ["Sc", "8c", 0.25, 0.25, 0.25], ["Ir", "4b", 0.5, 0.5, 0.5]], "relaxed_in": "r²SCAN", "starting_structure": "a calculated one from the Materials Project"}, "values": {"unscreened_plasma_energy_of_free_electrons_eV": 4.01, "lowest_plasmon_eV": 11.32, "interband_onset_eV": null, "reflectance_percent": {"450 nm": 37, "550 nm": 44, "633 nm": 41, "650 nm": 41}, "permittivity_at_633_nm": {"ε1": 5.1, "ε2": 13}, "dip_in_reflectance": {"wavelength_nm": 480, "reflectance_percent": 35}, "interband_ε2": {"0.5 eV": 30, "0.75 eV": 24, "1 eV": 19, "1.25 eV": 15, "1.5 eV": 13, "2 eV": 13, "3 eV": 13, "5 eV": 11}, "colour_CIELAB": {"L*": 71, "a*": -1, "b*": 6, "C*": 6}, "sunlight_absorbed_by_an_opaque_piece_percent": 52, "daylight_through_a_10_nm_film_percent": 34, "absorption_of_a_small_sphere_in_water_um2_per_um3": {"400 to 700 nm": 15, "700 to 1350 nm": 8.7}, "mean_interband_ε2_from_800_to_2500_nm": 19}, "ground_state": {"method": "r²SCAN", "program": "dft", "energy_above_hull_meV_per_atom": 0, "magnetic_order": "none"}, "notes_on_the_results": {"notes": ["The mean ε₁ first rises through zero at 1.32 eV, but with an ε₂ of 15 that is too damped to count as a plasmon. The lowest zero that is sharp, or has little loss, is the plasmon at 11.32 eV.", "Up to 8 eV, the mean ε₂ of the transitions between bands has local peaks of 14 at 3.1 eV and 12 at 4.0 eV. It is already over 1 at 0.3 eV, the lowest energy that is looked at, so no onset is given. A clear window, in which it stays under 1 just above the plasmon, is looked for only where the plasmon lies under 5 eV.", "Between 0.5 and 5 eV, a small sphere of it in water absorbs with its most prominent peak at 3.56 eV, where its cross-section for each volume is 31 μm² per μm³ and ε is 1.3 + 10i. By 5 eV that cross-section has risen further, to 46. The sphere's plasmon needs ε₁ near −3.5 and a small ε₂."]}, "run_times": {"this_property": ["r²SCAN single point with independent-particle optics (4 atoms, 1,024 k-points, 59 bands, k·p interpolation between the k-points): 23 s on 4 vCPUs (Intel Xeon)."]}}